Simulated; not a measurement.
{"formula": "BaNiF6", "space_group": "R-3m", "property": "electric field gradients and quadrupole couplings", "method": {"name": "r²SCAN+U (U = 2.4 eV on Ni)", "program": "our DFT code", "known_error": "In our tests on 74 crystals, none a known magnet or with a U, 83 quadrupole couplings lay typically 10% from the measured ones, but small ones can be far off, and in four salts with nearly degenerate d orbitals Fe's Mössbauer splittings were mostly 1.6 to 3 times too large."}, "notes": ["The gradients are for atoms at rest. Vzz is the tensor's principal value of largest size. A coupling is the size of eQVzz/h, for the isotope's tabulated quadrupole moment Q (Stone, IAEA, INDC(NDS)-0833, 2021).", "The gradient at Ni is less sure than the known error says. In our repeats of gradients over 0.3 × 10²¹ V/m² that passed our other checks, our DFT code's and VASP's sizes differed by over a quarter at 17 of 48 sites of Ni and 12 of 44 of Ir, against 4% of all others.", "The remaining notes are on the crystal's structure and ground state.", "In a compound of low-spin Fe, Co or Ni without moments, the gap in r²SCAN+U can be too wide as well as too narrow."], "caution": "The crystal's structure or ground state is in some doubt; see the notes after the results.", "values": {"sites": {"Ba": {"Vzz_1e21_V_per_m2": -2.79, "asymmetry": 0.0, "Vzz_axis": "along c", "isotope": "137Ba", "quadrupole_coupling_size_MHz": 15.9, "highest_NQR_line_MHz": 7.97}, "Ni": {"Vzz_1e21_V_per_m2": 0.61, "asymmetry": 0.0, "isotope": "61Ni", "quadrupole_coupling_size_MHz": 2.41, "highest_NQR_line_MHz": 1.2}, "F": {"Vzz_1e21_V_per_m2": 22.2, "asymmetry": 0.17}}}, "structure": {"cell": {"a": 7.32, "c": 6.965}, "sites": [["Ba", "3a", 0, 0, 0], ["Ni", "3b", 0, 0, 0.5], ["F", "18h", 0.1126, 0.8874, 0.6517]], "relaxed_in": "r²SCAN+U (U = 2.4 eV on Ni)", "starting_structure": "a calculated one from the Materials Project"}, "ground_state": {"method": "r²SCAN+U", "program": "our DFT code", "energy_above_hull_meV_per_atom": 0, "magnetic_order": "none"}, "notes_on_the_results": {"notes": ["The remaining notes are on the crystal's structure and ground state.", "Learned potentials relaxed some other structures of this formula and put them higher, and DFT didn't calculate them, so one may still be lower."]}, "run_times": {"this_property": ["Our DFT code, r²SCAN+U single point with electric field gradients (8 atoms, 325 k-points): 7 s on 4 vCPUs (AMD EPYC)."]}}